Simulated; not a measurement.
{"formula": "MnV2Te4", "space_group": "C2/m", "property": "plasma frequency and Fermi velocity", "method": {"name": "r²SCAN", "program": "The DFT code and BoltzTraP2 26.3.1", "known_error": "In our tests on 28 metals, its plasma frequencies missed the measured ones by 13% in the median and were mostly too high, most of all in the magnets Fe and FeSn, at 1.7 and 2.6 times the measured."}, "notes": ["BoltzTraP2 interpolated the bands from 914 irreducible k-points. The sums over the Fermi surface are at 300 K, without spin–orbit coupling. The plasma frequency is Drude's, unscreened. All electrons are taken to have one mean free path λ, which isn't calculated. Correlations that make electrons heavier are left out.", "These are the figures of the magnetic order that is given, and can change much with that order.", "The remaining notes are on the crystal's structure and ground state.", "r²SCAN can give a metal moments that are too large, or that the real one lacks, and can choose the wrong order."], "caution": "Some of these results are doubtful; see the notes after them.", "values": {"plasma_frequency_eV": 0.99, "rms_fermi_velocity_1e5_m_per_s": 1.85, "resistivity_times_mean_free_path_1e-16_ohm_m2": 112, "lowest_plasma_frequency_eV": 0.6, "highest_plasma_frequency_eV": 1.27, "resistivity_times_mean_free_path_along_best_axis_1e-16_ohm_m2": 77.4, "resistivity_times_mean_free_path_along_worst_axis_1e-16_ohm_m2": 261, "spin_polarisation_of_current_percent": 100}, "structure": {"cell": {"a": 14.534, "b": 4.002, "c": 6.786, "beta": 116.49}, "sites": [["Mn", "2a", 0, 0, 0], ["V", "4i", 0.2548, 0, 0.2969], ["Te", "4i", 0.1157, 0, 0.4587], ["Te", "4i", 0.3593, 0, 0.0189]], "relaxed_in": "r²SCAN", "starting_structure": "a calculated one from the Alexandria database"}, "ground_state": {"method": "r²SCAN", "program": "dft", "energy_above_hull_meV_per_atom": 11, "magnetic_order": "ferromagnetic"}, "notes_on_the_results": {"notes": ["The plasma frequency is 1.27 eV at 27° from [101], 1.00 along b and 0.60 at 16° from [10−1], with a root mean square of 0.99.", "The resistivity times λ is 77.4 × 10⁻¹⁶ Ω m² at 28° from [101], 99.7 along b and 261 at 15° from [10−1], with a harmonic mean of 112.", "The mean plasma frequency is 0.99 eV for the majority spin and 0.00 eV for the minority spin, which add in squares. In these sums the two spins have 0.28 and 0.00 states per eV and atom. With one relaxation time, the current's spin polarisation is 100%, in favour of the majority spin.", "In this method it has few carriers, whose number rests on a slight overlap of the bands, so these figures are only rough."]}, "run_times": {"this_property": ["r²SCAN single point with band energies, 6 runs (7 atoms, 480 k-points, spin-polarised): from 23 s (bands at 352 k-points) to 51 s (bands at 457 k-points) on 16 vCPUs (AMD EPYC), summing to 3.5 min.", "BoltzTraP2, band interpolation and Boltzmann transport, 3 runs (7 atoms): from 4 s (8 bands, 352 irreducible k-points) to 8 s (9 bands, 914 irreducible k-points) on 4 vCPUs (AMD EPYC), summing to 17 s.", "Together these used 56 vCPU-minutes."]}}